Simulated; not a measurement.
{"formula": "RbAgSeCl6", "space_group": "P312", "property": "band gap", "method": {"name": "HSE06, without phonons or spin–orbit coupling, but for the values that name the coupling", "program": "dft", "known_error": "In our tests on 80 compounds of Cu or Ag, HSE06 missed the measured gap by 0.35 eV on average, and was usually too narrow."}, "notes": ["HSE06's band edges were sought on its k-mesh, at points where the ground state's bands lie at or near their edges, and where its own levels pointed to a narrower gap. So a place that symmetry doesn't fix is usually taken from those bands, and is only rough.", "The change that spin–orbit coupling makes to the gap is from HSE06 made self-consistent with it.", "Coordinates of k are in the reciprocal axes of the conventional cell."], "structure": {"cell": {"a": 6.798, "c": 6.816}, "sites": [["Rb", "1a", 0, 0, 0], ["Ag", "1d", "1/3", "2/3", 0.5], ["Se", "1f", "2/3", "1/3", 0.5], ["Cl", "6l", 0.3873, 0.0331, 0.7063]], "relaxed_in": "r²SCAN+rVV10", "starting_structure": "a calculated one from the Alexandria database"}, "values": {"band_gap_eV": 3.26, "gap_type": "direct", "valence_top_at": "near k = (0.34, 0.33, 0.26)", "conduction_bottom_at": "near k = (0.34, 0.33, 0.26)", "least_direct_gap_eV": 3.26, "band_gap_with_spin_orbit_eV": 3.08, "gap_type_with_spin_orbit": "indirect, but nearly direct", "valence_top_with_spin_orbit_at": "near k = (0, 0, 0.36)", "least_direct_gap_with_spin_orbit_eV": 3.09}, "ground_state": {"method": "r²SCAN+rVV10", "program": "dft", "energy_above_hull_meV_per_atom": 84, "band_gap_eV": 2.2, "magnetic_order": "none"}, "notes_on_the_results": {"notes": ["The valence bands are as high at a point near k = (0, 0, 0.36), to within 0.01 eV.", "The remaining notes are on the crystal's structure and ground state.", "The crystal's relaxation began in space group C2 with 9 atoms in the primitive cell, and ended within 0.03 Å of the higher symmetry of space group P312."]}, "run_times": {"this_property": ["HSE06 single point with band energies, 2 runs (9 atoms): 23 s (36 k-points, bands at 6 k-points) and 28 s (3×3×3 k-mesh, bands at 8 k-points) on 16 vCPUs (Intel Xeon).", "r²SCAN+SOC single point with band energies (9 atoms, 3×3×3 k-mesh, with a search for the band edges over many further k-points): 12 s on 16 vCPUs (Intel Xeon).", "HSE06+SOC single point with band energies (9 atoms, 3×3×3 k-mesh, bands at 3 k-points): 2.3 min on 16 vCPUs (Intel Xeon).", "r²SCAN single point, 2 runs (9 atoms): 12 s (36 k-points) and 29 s (144 k-points) on 4 vCPUs (Intel Xeon).", "r²SCAN single point with band energies, 3 runs (9 atoms, 36 k-points): from 14 s (bands at 11 k-points) to 29 s (bands at 80 k-points) on 4 vCPUs (Intel Xeon), summing to 61 s.", "Together these used 60 vCPU-minutes."]}}